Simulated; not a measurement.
{"formula": "K2Ni2(SO4)3", "space_group": "P2_13", "property": "electric field gradients and quadrupole couplings", "method": {"name": "r²SCAN+U (U = 2.4 eV on Ni)", "program": "our DFT code", "known_error": "In our tests on 74 crystals, none a known magnet or with a U, 83 quadrupole couplings lay typically 10% from the measured ones, but small ones can be far off, and in four salts with nearly degenerate d orbitals Fe's Mössbauer splittings were mostly 1.6 to 3 times too large."}, "notes": ["The gradients are for atoms at rest. Vzz is the tensor's principal value of largest size. A coupling is the size of eQVzz/h, for the isotope's tabulated quadrupole moment Q (Stone, IAEA, INDC(NDS)-0833, 2021). A site's number counts its element's sites in the structure's order.", "The gradients are those of the magnetic state, whose order, uneven filling of the orbitals or slight distortion can give a site a gradient or an asymmetry that the structure's symmetry forbids. Where it makes a site's atoms differ, the largest is given. An NQR line leaves out the hyperfine field of that order, which would split it.", "The remaining notes are on the crystal's structure and ground state.", "In our tests on oxides of divalent Mn or Ni, the gap in r²SCAN with a U was mostly too narrow, by up to 1.8 eV.", "r²SCAN+U can choose the wrong magnetic order, or give one to a crystal that really has none."], "caution": "Some of these results are doubtful; see the notes after them.", "structure": {"cell": {"a": 9.853}, "sites": [["K", "4a", 0.0499, 0.0499, 0.0499], ["K", "4a", 0.8151, 0.8151, 0.8151], ["Ni", "4a", 0.3358, 0.3358, 0.3358], ["Ni", "4a", 0.5938, 0.5938, 0.5938], ["S", "12b", 0.0207, 0.2175, 0.3774], ["O", "12b", 0.0049, 0.5547, 0.7562], ["O", "12b", -0.0003, 0.0757, 0.3308], ["O", "12b", 0.0357, 0.8101, 0.2256], ["O", "12b", 0.096, 0.8349, 0.7422]], "relaxed_in": "r²SCAN+U (U = 2.4 eV on Ni)", "starting_structure": "a measured one from the Crystallography Open Database"}, "values": {"sites": {"K1": {"Vzz_1e21_V_per_m2": 1.84, "asymmetry": 0.0, "Vzz_axis": "along ⟨111⟩", "isotope": "39K", "quadrupole_coupling_size_MHz": 2.68, "highest_NQR_line_MHz": 1.34}, "K2": {"Vzz_1e21_V_per_m2": 0.191, "asymmetry": 0.0, "Vzz_axis": "along ⟨111⟩", "isotope": "39K", "quadrupole_coupling_size_MHz": 0.279, "highest_NQR_line_MHz": 0.139}, "Ni1": {"Vzz_1e21_V_per_m2": 0.36, "asymmetry": 0.05, "isotope": "61Ni", "quadrupole_coupling_size_MHz": 1.42, "highest_NQR_line_MHz": 0.708}, "Ni2": {"Vzz_1e21_V_per_m2": 0.042, "asymmetry": 0.2, "isotope": "61Ni", "quadrupole_coupling_size_MHz": 0.165, "highest_NQR_line_MHz": 0.083}, "S": {"Vzz_1e21_V_per_m2": -0.72, "asymmetry": 0.79, "isotope": "33S", "quadrupole_coupling_size_MHz": 1.21, "highest_NQR_line_MHz": 0.668}, "O1": {"Vzz_1e21_V_per_m2": 14.2, "asymmetry": 0.17, "isotope": "17O", "quadrupole_coupling_size_MHz": 8.8, "highest_NQR_line_MHz": 2.63}, "O2": {"Vzz_1e21_V_per_m2": 13.7, "asymmetry": 0.22, "isotope": "17O", "quadrupole_coupling_size_MHz": 8.46, "highest_NQR_line_MHz": 2.51}, "O3": {"Vzz_1e21_V_per_m2": 14.8, "asymmetry": 0.05, "isotope": "17O", "quadrupole_coupling_size_MHz": 9.15, "highest_NQR_line_MHz": 2.74}, "O4": {"Vzz_1e21_V_per_m2": 14.4, "asymmetry": 0.13, "isotope": "17O", "quadrupole_coupling_size_MHz": 8.93, "highest_NQR_line_MHz": 2.67}}}, "ground_state": {"method": "r²SCAN+U", "program": "our DFT code", "energy_above_hull_meV_per_atom": 0, "magnetic_order": "antiferromagnetic", "kind_of_order_is_decided_in_this_method": false}, "notes_on_the_results": {"notes": ["The gradient at Ni1 and Ni2 is less sure than the known error says. In our repeats of gradients over 0.3 × 10²¹ V/m² that passed our other checks, our DFT code's and VASP's sizes differed by over a quarter at 17 of 48 sites of Ni and 12 of 44 of Ir, against 4% of all others.", "The remaining notes are on the crystal's structure and ground state.", "The magnetic order is undecided, since the lowest states are too close to rank with confidence."]}, "run_times": {"this_property": ["Our DFT code, r²SCAN+U single point with electric field gradients (76 atoms, 54 k-points, spin-polarised): 9.0 min on 16 vCPUs (AMD EPYC)."]}}